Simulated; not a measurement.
{"formula": "Li3Al2", "space_group": "R-3m", "property": "relaxed structure and ground state", "method": {"name": "SCAN", "program": "VASP 6.6.1", "in_general": "The crystal is relaxed with density functional theory in VASP, a plane-wave PAW code, using SCAN, a meta-GGA functional, with spin. DFT starts from a learned potential's guess (PET-MAD or PET-OMat) where that lies near the starting structure, and from the starting structure too where the guess goes far. A few collinear magnetic orders are tried wherever a moment survives, and the relaxation keeps the starting symmetry unless such an order lowers it. All this is at 0 K, for perfectly ordered crystals, without zero-point energy, spin–orbit coupling, a Hubbard U or long-range dispersion forces. VASP gives the energies, forces and stresses, and our own optimiser moves the atoms and the cell, with the stress corrected for the finite cutoff."}, "structure": {"cell": {"a": 4.448, "c": 14.096}, "sites": [["Li", "3a", 0, 0, 0], ["Li", "6c", 0, 0, 0.4026], ["Al", "6c", 0, 0, 0.196]], "relaxed_in": "SCAN", "starting_structure": "a calculated one from the Materials Project", "before_relaxation": {"space_group": "R-3m", "cell": {"a": 4.434, "c": 14.119}, "sites": [["Li", "3a", 0, 0, 0], ["Li", "6c", 0, 0, 0.4022], ["Al", "6c", 0, 0, 0.1964]]}}, "values": {"volume_Å3_per_atom": 16.1, "density_g_per_cm3": 1.54, "formation_energy_eV_per_atom": -0.201, "band_gap_eV": 0.0, "magnetic_order": "none"}, "notes_on_the_results": {"notes": ["Relaxed Li₃Al₂: space group R-3m, 5 atoms in the primitive cell, 16.10 Å³ per atom, 1.54 g/cm³", "Neighbours: Li1 has 6 Li at 2.75 Å and 8 Al (2 at 2.76 and 6 at 3.22 Å). Li2 has 7 Al (3 at 2.74, 1 at 2.91 and 3 at 3.13 Å) and 7 Li (4 at 2.75 and 3 at 3.23 Å). Al has 3 Al at 2.70 Å and 11 Li at 2.74 to 3.22 Å.", "Formation energy: −0.201 eV per atom, from bcc Li (space group Im-3m) and fcc Al (space group Fm-3m).", "Magnetism: no moments survive from a start with parallel spins.", "Band gap (SCAN): none, so it is a metal. The density of states at the Fermi level, averaged over about 0.1 eV, is 0.19 per eV per atom."]}, "run_times": {"this_calculation": ["VASP, SCAN single point, 2 runs (5 atoms): 54 s (4×4×4 k-mesh, spin-polarised, light settings) and 95 s (675 k-points) on 4 vCPUs (AMD EPYC).", "The learned potential PET-OMat, finite-difference Hessian to precondition DFT's relaxation, 2 runs (5 atoms): 10 to 12 s each on 4 vCPUs (AMD EPYC).", "VASP, SCAN relaxation (5 atoms, 245 k-points, 3 steps): 3.9 min on 4 vCPUs (AMD EPYC).", "VASP, SCAN relaxation (5 atoms, 675 k-points, 3 steps): 2.4 min on 16 vCPUs (Intel Xeon).", "VASP, SCAN single point with band energies (5 atoms, 675 k-points, bands at 165 k-points): 3.7 min on 4 vCPUs (AMD EPYC).", "Together these used 81 vCPU-minutes."]}}